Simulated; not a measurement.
{"formula": "ScCoNiB2", "space_group": "I-4m2", "property": "orbital make-up of the electronic states", "method": {"name": "r²SCAN, with Löwdin's projections of the states", "program": "our DFT code", "known_error": "In our tests on 61 crystals, our DFT code and VASP agreed within 0.05 eV on a centre and 1 point on a share nine times in ten, but another choice of orbitals often changes a share by 10 to 60% of itself, and typically moves a centre by 0.1 eV, or by 0.3 for an early metal's d and 0.7 for a metal's p."}, "notes": ["Our DFT code projects the states on free atoms' orbitals, made orthogonal by Löwdin's method, and our own script averages over energy, so counts and shares are approximate.", "A shell's centre is the mean energy of the middle 80% of its filled states, over all its element's atoms, and its marks are the means around their 10% and 90% points. Its count includes its share of the bonds, so a formally empty shell has one too.", "Energies are from the Fermi level, and states are counted down to −12 eV, or −17 for Sc 3d and B 2p. A shell may have gaps between its marks, so its centre is a mean and needn't be a level. Weight in a distant band can pull a mark far out, and the centre too.", "Densities of states are of both spins, and are converged to about 5%, except beside narrow peaks and in dips. Those at the Fermi level are averaged over about 0.1 eV, so beside a steep edge they take in its tail.", "The rest of the states lies in shells that aren't named, such as most elements' outer s, or in no orbital, as between the atoms. Most metals' empty p shells aren't projected on, so their neighbours' counts and shares take in part of that weight.", "The d shell of Sc is wide enough to take in part of the neighbours' states, so its weight in the filled states and at the Fermi level can be too high."], "values": {"filled_shells": {"Sc 3d": {"electrons_per_atom": 1.8, "centre_eV": -2.99, "lower_mark_eV": -7.7, "upper_mark_eV": -0.4}, "Co 3d": {"electrons_per_atom": 7.8, "centre_eV": -2.27, "lower_mark_eV": -4.6, "upper_mark_eV": -0.9}, "Ni 3d": {"electrons_per_atom": 8.7, "centre_eV": -2.97, "lower_mark_eV": -4.8, "upper_mark_eV": -1.4}, "B 2p": {"electrons_per_atom": 2.7, "centre_eV": -3.86, "lower_mark_eV": -6.9, "upper_mark_eV": -1.2}}, "states_at_the_fermi_level_per_eV_per_atom": 0.36, "mean_states_per_eV_per_atom_in_ranges_from_the_fermi_level": {"−1.5 to 0 eV": 0.67, "−0.3 to 0 eV": 0.36, "0 to 0.3 eV": 0.38, "0 to 1.5 eV": 0.53}, "shares_at_the_fermi_level_percent": {"Sc 3d": 29, "Co 3d": 29, "B 2p": 20, "Ni 3d": 14, "the rest": 9}, "states_at_the_fermi_level_per_eV_per_atom_of_its_element": {"Sc 3d": 0.52, "Co 3d": 0.52, "Ni 3d": 0.25, "B 2p": 0.18}}, "structure": {"cell": {"a": 3.432, "c": 8.522}, "sites": [["Sc", "2a", 0, 0, 0], ["Co", "2c", 0, 0.5, 0.25], ["Ni", "2d", 0, 0.5, 0.75], ["B", "4e", 0, 0, 0.3865]], "relaxed_in": "r²SCAN", "starting_structure": "a calculated one from the Alexandria database"}, "ground_state": {"method": "r²SCAN", "program": "our DFT code", "energy_above_hull_meV_per_atom": 0, "magnetic_order": "none"}, "notes_on_the_results": {"notes": ["Within 1.5 eV of the Fermi level the density of states, per eV and atom and averaged over about 0.1 eV, is highest (1.39) at −1.25 eV. Within 1.5 eV of the Fermi level it is lowest (0.35) at −0.25 eV."]}, "run_times": {"this_property": ["Our DFT code, r²SCAN single point with density of states (5 atoms, 11×11×11 k-mesh, 21×21×21 k-mesh for the density of states): 44 s on 4 vCPUs (AMD EPYC)."]}}